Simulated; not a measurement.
{"formula": "Ba8RhAu2", "space_group": "C2/m", "property": "one free layer's structure and bands, and the energy to peel it off the crystal", "method": {"name": "r²SCAN+rVV10", "program": "dft", "known_error": "Layers with moments or a Hubbard U are all but untested against measurement, and in our tests of r²SCAN+rVV10 on others its exfoliation energies lay within the wide scatter of measurements for three crystals and 35% under the one measurement for a fourth, and of gapless layers only graphene has been compared, whose work function it put 0.3 eV too low."}, "notes": ["The layer's values leave out spin–orbit coupling.", "r²SCAN can give a metal moments that the real one lacks, so the layer's may be false, and so may the bands that it has with them.", "The layer was relaxed with about 14 Å of vacuum between its images, keeping its symmetry, and wasn't tested for distortions or unstable vibrations. Its cell is converged to about 0.3% by its stress, with any steps made between relaxations in fixed cells.", "The space group and the ground state are the bulk crystal's, as are the sizes of the errors in the later notes, though their warnings about the method hold for the layer too."], "caution": "Some of these results are doubtful; see the notes after them.", "structure": {"free_layer": {"layer_group_in_its_standard_setting": "c2/m11", "cell": {"a": 8.79, "b": 8.79, "gamma": 115.58}, "columns": ["element", "x", "y", "height_Å"], "atoms": [["Ba", 0.6208, 0.3792, -2.644], ["Ba", 0.1192, 0.8808, -2.378], ["Ba", 0.1118, 0.3563, -1.213], ["Ba", 0.6437, 0.8882, -1.213], ["Ba", 0.3563, 0.1118, 1.213], ["Ba", 0.8882, 0.6437, 1.213], ["Ba", 0.8808, 0.1192, 2.378], ["Ba", 0.3792, 0.6208, 2.644], ["Rh", 0.0, 0.0, 0.0], ["Au", 0.7361, 0.2639, -0.046], ["Au", 0.2639, 0.7361, 0.046]], "relaxed_in": "r²SCAN+rVV10"}, "bulk_crystal": {"cell": {"a": 15.105, "b": 9.163, "c": 7.84, "beta": 91.37}, "sites": [["Ba", "4i", 0.1201, 0, 0.3085], ["Ba", "4i", 0.3701, 0, 0.6585], ["Ba", "8j", 0.1185, 0.237, 0.8412], ["Rh", "2a", 0, 0, 0], ["Au", "4i", 0.2596, 0, 0.9977]], "relaxed_in": "r²SCAN+rVV10", "starting_structure": "a calculated one from the Alexandria database"}}, "values": {"exfoliation_energy_meV_per_Å2": 36.6, "exfoliation_energy_meV_per_atom": 230, "layer_band_gap_eV": 0.0, "layer_states_at_fermi_level_per_eV_per_atom": 0.59, "layer_work_function_eV": 2.48, "layer_magnetic_order": "ferromagnetic", "layer_net_moment_μB_per_formula_unit": 0.86, "layer_thickness_between_outermost_nuclei_Å": 5.29, "layer_strain_when_freed_percent": {"least": -1.5, "greatest": 2.3}, "layer_spacing_in_the_crystal_Å": 7.84, "shortest_contact_between_layers_Å": 4.61}, "ground_state": {"method": "r²SCAN+rVV10", "program": "dft", "energy_above_hull_meV_per_atom": 42, "magnetic_order": "none"}, "notes_on_the_results": {"notes": ["Those differ slightly, which adds to the error of any difference between the runs, and can by itself fail a check.", "Unlike the crystal, the free layer has moments, from a start with parallel spins, which alone was tried.", "The shortest contact between the crystal's layers is Ba–Ba, which may be partly a chemical bond, unlike those in the van der Waals crystals of our tests.", "The remaining notes are on the crystal's structure and ground state.", "Another structure of this formula, one from Alexandria in space group C2/m too but with its atoms arranged differently, lies 14 meV per atom below the crystal."]}, "run_times": {"this_property": ["r²SCAN+rVV10 single point, 7 runs (11 atoms, 441 k-points): 16 s to 2.6 min each on 16 vCPUs, summing to 7.7 min.", "r²SCAN+rVV10 single point, 4 runs (11 atoms, 49 k-points, cell with vacuum): from 40 s to 5.4 min (spin-polarised) on 16 vCPUs, summing to 13 min.", "r²SCAN+rVV10 relaxation in a fixed cell, 5 runs (11 atoms, 49 k-points, spin-polarised, cell with vacuum): from 5.0 min (2 steps) to 20 min (6 steps) on 16 vCPUs (Intel Xeon), summing to 57 min.", "r²SCAN+rVV10 single point with band energies (11 atoms, 49 k-points, bands at 73 k-points, spin-polarised, cell with vacuum): 4.9 min on 16 vCPUs (Intel Xeon).", "Together these used 22 vCPU-hours."]}}